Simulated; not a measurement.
{"formula": "La2UZrN4", "space_group": "P2/m", "property": "magnetic ground state among collinear orders", "method": {"name": "r²SCAN", "program": "dft", "known_error": "On compounds of Ce, Yb and the actinides in our tests, it told rightly whether a magnet has a net moment or is an antiferromagnet in 29 of 41, and gave moments to 30 of 43 that have no magnetic order. Its competing phases and elements may have used any of our builds. Put on one zero, their energies agreed within 0.13 meV per atom in nine of ten, but about one magnetic run in fifty ended in another state."}, "notes": ["The moments are spins alone, and a site's is that within a sphere whose radius is about 0.4 of its atom's shortest bond.", "A label such as N2 counts that element's sites, in the structure's order.", "The values with spin–orbit coupling rest on a further run, with no atom moved and the spins started along c. All the others leave it out. A small change in an actinide's spin doesn't show that the coupling matters little.", "A partly filled 5f shell has several states in r²SCAN, and a calculation can end in one that is up to 0.1 eV per atom above the lowest, with another gap and another ranking of the magnetic orders. In our tests, r²SCAN's volumes for metals with moments on uranium ran from 4% too small to 7% too large. In our tests against measurement, r²SCAN bound U₂N₃ too strongly, by 0.12 to 0.15 eV per atom, though it had UN's formation energy right.", "The moments on uranium are the spins alone, without the orbital moment, which opposes the spin and is usually as large or larger. The real moments on uranium, and their order, may be quite different, and in many such metals they vanish.", "The fillings of the 5f orbitals in these states weren't compared, so some of the difference between them may not be a coupling of the spins.", "DFT can miss strong correlation in the 5f bands of uranium, so the real states at the Fermi level may be quite different.", "r²SCAN can give a metal moments that are too large, or that the real one lacks, and can choose the wrong order."], "caution": "Some of these results are doubtful; see the notes after them.", "values": {"magnetic_order": "antiferromagnetic", "kind_of_order_is_decided_in_this_method": true, "net_moment_μB_per_formula_unit": 0.0, "site_moments_μB": {"U": [0.85, -0.85], "N2": [0.04, -0.04]}, "with_spin_orbit": {"sizes_of_spin_moments_μB": {"U": 0.71}}, "without_it_on_the_same_k_points": {"sizes_of_spin_moments_μB": {"U": 0.86}}, "list_of_orders": [{"order": "the ground state's order (spins opposed in all of the U–U pairs at 3.48 Å, all at 5.95 Å and all at 6.26 Å)", "energy_meV_per_magnetic_atom": -33}, {"order": "spins opposed in all of the U–U pairs at 3.48 Å, all at 5.95 Å and none at 6.26 Å", "energy_meV_per_magnetic_atom": -23}, {"order": "spins opposed in all of the U–U pairs at 3.48 Å, none at 5.95 Å and all at 6.26 Å", "energy_meV_per_magnetic_atom": -22}, {"order": "spins opposed in all of the U–U pairs at 3.48 Å, none at 5.95 Å and none at 6.26 Å", "energy_meV_per_magnetic_atom": -18.0}, {"order": "parallel spins", "energy_meV_per_magnetic_atom": 0}]}, "structure": {"cell": {"a": 5.951, "b": 3.478, "c": 6.252, "beta": 108.34}, "sites": [["La", "1a", 0, 0, 0], ["La", "1e", 0.5, 0.5, 0], ["U", "1f", 0, 0.5, 0.5], ["Zr", "1g", 0.5, 0, 0.5], ["N", "2m", 0.2346, 0, 0.6972], ["N", "2n", 0.2643, 0.5, 0.3017]], "relaxed_in": "r²SCAN", "starting_structure": "a calculated one from the Alexandria database"}, "ground_state": {"method": "r²SCAN", "program": "dft", "energy_above_hull_meV_per_atom": 0}, "notes_on_the_results": {"notes": ["By their coarse meshes of k-points, the list's energies can be several meV off.", "Spins are opposed in all of the U–U pairs at 3.48 Å. The spins form alternating (1 1 −1) layers, 2.8 Å apart.", "This is the lowest state found from ten collinear starts. The list's distances and energies, per U, are from rougher runs with fewer k-points, on the structure relaxed from parallel spins. With the two compared states relaxed and with the full k-points, this state lies 33 meV per U below parallel spins. The list leaves out further states, from −7.8 up."]}}